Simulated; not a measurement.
{"formula": "V3NiIr2", "space_group": "Cmmm", "property": "relaxed structure and formation energy", "method": {"name": "r²SCAN", "program": "dft", "known_error": "On magnetic metals in our tests, it missed measured formation enthalpies by 0.08 eV per atom and volumes by 2% on average. Its competing phases and elements may have used any of our builds. Put on one zero, their energies agreed within 0.13 meV per atom in nine of ten, but about one magnetic run in fifty ended in another state."}, "notes": ["A learned potential took the relaxation's first steps, and DFT finished it. No distortion of lower symmetry was looked for, except any that an order of spins or orbitals brings, so the crystal may be unstable against one.", "The values with spin–orbit coupling rest on a further run, with no atom moved and the spins started along c. All the others leave it out.", "The hull is built from a list of measured and predicted phases of these elements, in the same method. Most of those were relaxed by a learned potential and then loosely by DFT, which in a few left the potential's cell as it was.", "In our tests the cohesive energies of 22 transition metals missed by 0.4 eV per atom on average, and a compound carries its elements' errors in proportion.", "The states at the Fermi level are averaged over about 0.1 eV.", "A label such as V1 counts that element's sites, in the structure's order.", "The formation energy is relative to bcc V, ferromagnetic fcc Ni and fcc Ir.", "Our list of phases has no other structure of this formula, so none was compared."], "caution": "Some of these results are doubtful; see the notes after them.", "structure": {"cell": {"a": 3.776, "b": 11.245, "c": 3.679}, "sites": [["V", "2a", 0, 0, 0], ["V", "4i", 0, 0.3373, 0], ["Ni", "2c", 0.5, 0, 0.5], ["Ir", "4j", 0, 0.1616, 0.5]], "relaxed_in": "r²SCAN", "before_relaxation": {"source": "a calculated one from the Alexandria database", "space_group": "Cmmm", "cell": {"a": 3.779, "b": 11.336, "c": 3.72}, "sites": [["V", "2a", 0, 0, 0], ["V", "4i", 0, 0.3363, 0], ["Ni", "2c", 0.5, 0, 0.5], ["Ir", "4j", 0, 0.1618, 0.5]]}}, "values": {"formation_energy_eV_per_atom": -0.464, "energy_above_hull_meV_per_atom": 48, "cohesive_energy_eV_per_atom": 5.95, "band_gap_eV": 0.0, "states_at_fermi_level_per_eV_per_atom": 0.85, "unenhanced_sommerfeld_coefficient_mJ_per_K2_per_mol_of_atoms": 2.0, "density_g_per_cm3": 12.67, "volume_Å3_per_atom": 13.02, "magnetic_order": "antiferromagnetic", "kind_of_order_is_decided_in_this_method": true, "net_moment_μB_per_formula_unit": 0.0, "formation_energy_with_spin_orbit_eV_per_atom": -0.465, "band_gap_with_spin_orbit_eV": 0.0, "states_at_fermi_level_with_spin_orbit_per_eV_per_atom": 0.85, "dimensions_of_bonding": 3, "is_polar": false, "nearest_neighbours_Å": {"V–Ir": 2.59, "V–Ni": 2.59}, "neighbours": {"V1": "4 Ir at 2.59 Å, 4 V at 2.63 Å and 4 Ni at 2.64 Å [cuboctahedron]", "V2": "2 Ni at 2.59 Å, 4 V (2 at 2.63 and 2 at 2.72 Å) and 6 Ir (4 at 2.64 and 2 at 2.70 Å) [cuboctahedron]", "Ni": "8 V (4 at 2.59 and 4 at 2.64 Å) and 4 Ir at 2.62 Å [cuboctahedron]", "Ir": "8 V (2 at 2.59, 4 at 2.64 and 2 at 2.70 Å), 2 Ni at 2.62 Å and 2 Ir at 2.74 Å [cuboctahedron]"}, "shortest_distances_of_other_pairs_Å": {"Ni–Ni": 3.68}, "lowest_mixture_of_other_formulas": [{"formula": "VIr", "space_group": "Cmmm", "share_of_atoms": 0.556, "formation_energy_eV_per_atom": -0.605, "structure_is_from": "the Materials Project"}, {"formula": "V3Ir", "space_group": "Pm-3n", "share_of_atoms": 0.222, "formation_energy_eV_per_atom": -0.563, "structure_is_from": "the Materials Project"}, {"formula": "VNi3", "space_group": "I4/mmm", "share_of_atoms": 0.222, "formation_energy_eV_per_atom": -0.223, "structure_is_from": "the Materials Project"}], "energy_above_that_mixture_meV_per_atom": 48}, "notes_on_the_results": {"notes": ["DFT often gives a metal weak moments that the real one lacks, so this one's may not be real."]}, "run_times": {"relaxation_and_ground_state": ["The learned potential PET-OMat, first guess at the structure, which DFT may not use (6 atoms): 11 s on 4 vCPUs (AMD EPYC).", "r²SCAN single point, 10 runs (6 atoms): from 8 s (576 k-points, light settings) to 45 s (1,200 k-points, spin-polarised) on 4 vCPUs (AMD EPYC), summing to 4.0 min.", "r²SCAN single point, 6 runs (12 atoms, 288 k-points, spin-polarised, light settings): 11 to 18 s each on 16 vCPUs (AMD EPYC), summing to 91 s.", "r²SCAN relaxation (6 atoms, 480 k-points, 7 steps): 19 s on 4 vCPUs (AMD EPYC).", "r²SCAN relaxation, 3 runs (6 atoms, spin-polarised): from 15 s (480 k-points, 6 steps) to 21 s (1,200 k-points, 5 steps) on 16 vCPUs (AMD EPYC), summing to 56 s.", "r²SCAN single point, 4 runs (12 atoms, 288 k-points, spin-polarised, light settings): 47 to 96 s each on 16 vCPUs (AMD EPYC), summing to 4.3 min.", "r²SCAN single point with band energies (6 atoms, 1,200 k-points, bands at 447 k-points, spin-polarised): 30 s on 16 vCPUs (AMD EPYC).", "r²SCAN single point with density of states (6 atoms, 256 k-points, 2,048-point k-mesh for the density of states, spin-polarised): 17 s on 16 vCPUs (AMD EPYC).", "r²SCAN+SOC single point with density of states (6 atoms, 256 k-points, 2,048-point k-mesh for the density of states): 43 s on 16 vCPUs (AMD EPYC).", "Together these used 2.5 vCPU-hours."]}}